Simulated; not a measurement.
{"formula": "Ba4BiTe3", "space_group": "Pm-3m", "property": "plasma frequency and Fermi velocity", "method": {"name": "r²SCAN+rVV10", "program": "The DFT code and BoltzTraP2 26.3.1", "known_error": "In our tests on 28 metals, its plasma frequencies missed the measured ones by 13% in the median and were mostly too high, most of all in the magnets Fe and FeSn, at 1.7 and 2.6 times the measured."}, "notes": ["BoltzTraP2 interpolated the bands from 40 irreducible k-points. The sums over the Fermi surface are at 300 K, without spin–orbit coupling. The plasma frequency is Drude's, unscreened. All electrons are taken to have one mean free path λ, which isn't calculated. Correlations that make electrons heavier are left out.", "These are the figures of the magnetic order that is given, and can change much with that order.", "The remaining notes are on the crystal's structure and ground state.", "r²SCAN+rVV10 can give a metal moments that are too large, or that the real one lacks, and can choose the wrong order."], "structure": {"cell": {"a": 7.045}, "sites": [["Ba", "1a", 0, 0, 0], ["Ba", "3c", 0, 0.5, 0.5], ["Bi", "1b", 0.5, 0.5, 0.5], ["Te", "3d", 0.5, 0, 0]], "relaxed_in": "r²SCAN+rVV10", "starting_structure": "a calculated one from the Alexandria database"}, "values": {"plasma_frequency_eV": 1.77, "rms_fermi_velocity_1e5_m_per_s": 3.65, "resistivity_times_mean_free_path_1e-16_ohm_m2": 61.4, "spin_polarisation_of_current_percent": -86}, "ground_state": {"method": "r²SCAN+rVV10", "program": "dft", "energy_above_hull_meV_per_atom": 94, "magnetic_order": "ferromagnetic"}, "notes_on_the_results": {"notes": ["The mean plasma frequency is 0.46 eV for the majority spin and 1.71 eV for the minority spin, which add in squares. In these sums the two spins have 0.06 and 0.33 states per eV and atom, with root-mean-square velocities of 2.37 and 3.85 × 10⁵ m/s. With one relaxation time, the current's spin polarisation is 86%, in favour of the minority spin.", "The remaining notes are on the crystal's structure and ground state.", "Spin–orbit coupling takes the ground state's largest spin moment from 0.44 to 0.16 μB."]}, "run_times": {"this_property": ["r²SCAN+rVV10 single point with band energies, 3 runs (8 atoms, 256 k-points, spin-polarised): from 8 s (bands at 19 k-points) to 42 s (bands at 320 k-points) on 16 vCPUs, summing to 67 s.", "BoltzTraP2, band interpolation and Boltzmann transport, 2 runs (8 atoms, 6 bands): 3 s (19 irreducible k-points) and 3 s (40 irreducible k-points) on 4 vCPUs (AMD EPYC).", "Together these used 18 vCPU-minutes."]}}